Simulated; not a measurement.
{"formula": "LaSbS2Br2", "space_group": "P2_1/c", "property": "point defect", "of": {"defect": "O on Br's site", "site": ["Br", "4e", 0.3419, 0.1801, 0.6647]}, "method": {"name": "HSE06 supercell at one k-point, with the atoms held where r²SCAN+rVV10 left them after a search in PBEsol, and corrected for its size", "program": "VASP 6.6.1, with our DFT code for the band gap and the permittivities, and pydefect 0.10.1 for the correction"}, "notes": ["Only the nearest neighbours are listed, so longer bonds may be left out.", "The remaining notes are on the crystal's structure and ground state.", "The gap in r²SCAN+rVV10 is typically 20 to 30% too narrow, by our tests."], "caution": "Some of these results are doubtful; see the notes after them.", "values": {"host_band_gap_eV": 2.99, "stable_charges": [1, -1], "transition_levels": [{"charges": "+1/-1", "above_valence_band_eV": 0.65, "below_conduction_band_eV": 2.34}]}, "structure": {"cell": {"a": 8.796, "b": 9.226, "c": 17.235, "beta": 104.43}, "sites": [["La", "4e", 0.1125, 0.1307, 0.2354], ["La", "4e", 0.3775, 0.6239, 0.256], ["Sb", "4e", 0.2277, 0.6584, 0.9462], ["Sb", "4e", 0.2328, 0.0464, 0.9569], ["S", "4e", 0.0287, 0.6498, 0.4492], ["S", "4e", 0.1613, 0.6699, 0.8017], ["S", "4e", 0.1644, 0.0703, 0.8121], ["S", "4e", 0.4262, 0.6481, 0.4483], ["Br", "4e", 0.0532, 0.617, 0.1261], ["Br", "4e", 0.3375, 0.5668, 0.6573], ["Br", "4e", 0.3419, 0.1801, 0.6647], ["Br", "4e", 0.4223, 0.1208, 0.3685]], "relaxed_in": "r²SCAN+rVV10", "starting_structure": "a measured one from the Crystallography Open Database"}, "ground_state": {"method": "r²SCAN+rVV10", "program": "our DFT code", "energy_above_hull_meV_per_atom": 0, "magnetic_order": "none"}, "notes_on_the_results": {"notes": ["Charges from +1 to −1 were calculated, in a supercell of 96 atoms whose images lie 12.7 Å apart. There, at one mean-value k-point, away from Γ, VASP relaxed eleven defect structures with PBEsol, and then, with r²SCAN+rVV10, the best at each charge that the defect held. A relaxation stops, often at its first step in the second functional, once it is predicted to gain under 4 meV more in the first or 8 meV in the second, and that gain is counted. One that runs out of steps may have up to 50 meV left. The size correction (after Kumagai and Oba) uses a static permittivity of 9.7 to 13.4 by axis. Of three sites it is on the one that is lowest at a charge of −1, by 0.37 and 0.50 eV in PBEsol. Its other charges were started only there, and on another site its levels may differ. Of the four sites that Br has, only three were calculated.", "VASP then ran HSE06 on four of the defect's structures and on the perfect cell, with the atoms held. Those are the states that were stable in r²SCAN or might become so, and the hybrid hasn't tested any other charge. The valence-band top is the perfect cell's highest level, moved by r²SCAN's step from its k-point to the true top, and the gap of 3.0 eV is HSE06's by our DFT code. These values leave out spin–orbit coupling, which narrows the ground state's gap by 0.07 eV.", "As the Fermi level rises through the gap, the defect's charge goes from +1 to −1. (+1/−1) lies 0.65 eV above the valence-band top and 2.34 eV below the conduction-band bottom. It takes more than one electron at once (negative U), and there the charge 0 lies 0.35 eV higher.", "Counting from the valence-band top, the study from r²SCAN+rVV10's energies, in the same gap, has (+1/−1) at 0.61 eV.", "At a charge of −1, it has 3 La at 2.27 to 2.44 Å, 1 S at 3.23 Å and 4 Br at 3.40 to 3.85 Å, where Br had 3 La at 3.09 to 3.19 Å, 3 S at 3.45 to 3.71 Å and 4 Br at 3.57 to 3.76 Å (of which 2 S are now 3.97 to 4.11 Å away), and lies 1.0 Å off the site, and one La atom has moved 0.8 Å towards the defect's site. At a charge of +1, it has 3 La at 2.27 to 2.49 Å, 2 S at 3.33 to 3.80 Å and 3 Br at 3.40 to 3.77 Å, where Br had 3 La at 3.09 to 3.19 Å, 3 S at 3.45 to 3.71 Å and 4 Br at 3.57 to 3.76 Å (of which 1 S is now 3.95 Å away and 1 Br is now 3.98 Å away), and lies 0.9 Å off the site, and one La atom has moved 1.0 Å towards the defect's site, and two S have formed a bond of 2.09 Å.", "HSE06 often makes so wide a gap too narrow, by a few tenths of an eV or, in the widest, by over 2 eV, so levels may lie further from one edge or both than is given, and one just inside the true gap may be missed."], "on_the_method": {"known_error": "Only two deep acceptors' levels were checked, which were 0.06 and 0.13 eV deeper than measured."}}, "run_times": {"this_property": ["Our DFT code, r²SCAN single point, 2 runs (48 atoms): 24 s (36 k-points) and 37 s (12 k-points) on 16 vCPUs.", "Our DFT code, r²SCAN single point with band energies, 2 runs (48 atoms, 12 k-points): 36 s (bands at 38 k-points) and 37 s (bands at 37 k-points) on 16 vCPUs (AMD EPYC).", "Our DFT code, HSE06 single point with band energies (48 atoms, 4 k-points, bands at 3 k-points): 15 min on 32 vCPUs (Intel Xeon).", "Our DFT code, r²SCAN single point with band energies (48 atoms, 16 k-points, bands at 4 k-points): 39 s on 16 vCPUs (Intel Xeon).", "Our DFT code, r²SCAN DFPT Γ-point phonons, permittivity and Born charges with their ground state (48 atoms, 12 k-points, further k-points of its own for the field's response): 15 min on 16 vCPUs (Intel Xeon).", "pydefect, finite-size charge corrections, 15 runs: 2 to 3 s each on 4 vCPUs (AMD EPYC), summing to 37 s.", "Its runs, timed or not, include those on the perfect crystal, and the semilocal search for the defect's structures."]}}